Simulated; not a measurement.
{"material": "amorphous SiO₂/largely crystalline HfO₂ with an oxide layer of 75% Ge and 25% Be", "family": "dipole layers between amorphous silica and largely crystalline hafnia", "design": {"dopant": "Ge", "codopant": "Be", "share": 25}, "added_cations_1e14_per_cm2": {"Be": 1.81, "Ge": 5.44}, "method": "Learned potentials made this structure. NEP89 quenched the two films, and PET-MAD relaxed them, and then, with every mass set to 25 u, melted the middle of the stack at 5000 K, held it at 3200 K for 4.5 ps, cooled it to 1400 K in 9 ps and then to 100 K, and relaxed it. r²SCAN at 500 eV (PAW, Γ point, dipole correction) then relaxed it for up to 12 steps, towards 0.12 eV/Å. Atoms tagged 0 stayed where the potentials put them, and those tagged 2 moved as one body. The undoped stacks' and crystalline oxides' values were calculated beforehand in the DFT code, with the same PAW files. A threshold shift is the vacuum step of a blank, which is the same stack with a layer of HfO₂, less this stack's.", "check_against_measurements": "This method missed its check: for six elements, differences between mean shifts were 0.32 V off, where 0.25 was allowed and predicting no change gives 0.44. That supports a large change's direction, and not its size. The other quantities are unchecked. No measured shift was compared for Be. No measured shift was compared for Ge.", "limits": "There is no silicon channel, gate metal or fixed charge, and the layer was put at the interface by hand. The potentials have no explicit long-range electrostatics. PET-MAD's energies favour large dipoles more than r²SCAN's do, so it probably exaggerates differences between layers. The slab's free faces can set its gap. The melt's height is fixed by an assumed volume for each oxide, which the added thickness mostly repeats.", "note": "This is one small glass. Its step scatters from glass to glass by 0.6 to 1.2 V, depending on the layer, so only the mean of many is a prediction. A state's shares are as the DFT code divides it among the atoms, and another division would give other shares.", "zero_of_the_shifts": "The blank only adds HfO₂ to HfO₂, which should shift nothing, yet its vacuum step lies 0.26 ± 0.05 V from that of the stack with no layer, for an unknown cause. So the zero of these shifts is unsure by about that much, and those from the blank were mostly more negative than the measured ones. This layer's mean shift is negative from the blank and positive from the stack with no layer, so the calculation doesn't show which way it moves a threshold.", "threshold_shift_of_all_cells_V": {"mean": -0.013, "standard_error": 0.083, "cells": 125, "mean_from_the_stack_with_no_layer": 0.26}, "r2SCAN": {"vacuum_step_hafnia_less_silica_eV": -1.576, "slab_gap_eV": 4.161, "highest_filled_state_shares": {"O": 0.94, "Si": 0.0, "Hf": 0.05, "Be": 0.0, "Ge": 0.01}, "lowest_empty_state_shares": {"O": 0.56, "Si": 0.01, "Hf": 0.21, "Be": 0.01, "Ge": 0.21}, "threshold_shift_V": 0.083, "largest_force_left_eV_per_angstrom": 0.104, "dopants": {"Be": {"effective_coordination_number": 2.92, "oxygen_bond_angstrom": 1.559, "share_of_its_oxygens_on_Si": 0.0, "share_of_its_oxygens_on_Hf": 0.67}, "Ge": {"effective_coordination_number": 4.27, "oxygen_bond_angstrom": 1.785, "share_of_its_oxygens_on_Si": 0.19, "share_of_its_oxygens_on_Hf": 0.77}}, "Si_O_Si_bridges": 44, "oxygens_on_one_Si": 8, "O_O_bonds": 0}, "HSE06_on_that_structure": {"vacuum_step_hafnia_less_silica_eV": -1.666, "slab_gap_eV": 5.252}, "structure_from_the_learned_potentials": {"cell_angstrom": [10.5, 10.5, 29.0], "elements": "O Si Si O O Si Si O O Si O O Si O O O O O Si O O O O O O O O O Si O O Si O O O Si Si O O O Si O O O Si O O Si O O Si Si Si O Si O O O O Si O O Si Si Si O Si Si O O O O Hf Hf O Hf Hf O O O Hf Hf O O O O O O O O O O Hf O O O Hf Hf Hf O O O O O O Hf O Hf O O O O O O O O O Hf Hf Hf O O O Hf O O O Hf O O Hf Hf Hf O O Hf O O Hf O O Hf O Hf O O Be O O Be O O O O Ge Ge O O O Ge Ge Ge O Ge O O", "tags": "1000101111101001001100001010101011101111000010000101110001101010001001101211121122121222121222211212211122211212112222212111111212112122221111221111111111111111111111", "positions_angstrom": [[0.799, 8.092, 9.726], [2.773, 7.508, 6.262], [5.548, 6.995, 7.066], [3.584, 1.217, 8.007], [2.383, 1.934, 10.126], [3.217, 6.475, 8.772], [10.448, 4.948, 10.772], [5.538, 9.185, 14.662], [3.842, 10.34, 10.48], [4.07, 10.105, 14.768], [8.331, 2.532, 9.393], [2.497, 7.604, 7.861], [1.895, 2.511, 11.549], [8.548, 8.969, 6.104], [0.393, 4.509, 6.84], [10.419, 9.39, 13.013], [6.854, 7.806, 7.578], [10.115, 5.268, 9.203], [3.744, 1.249, 9.624], [7.591, 1.615, 16.754], [9.142, 8.653, 8.674], [6.147, 5.694, 6.304], [2.276, 0.732, 5.874], [8.913, 0.657, 7.641], [0.999, 3.784, 11.117], [10.33, 0.14, 5.496], [1.068, 1.307, 12.296], [8.212, 4.478, 7.548], [10.438, 0.16, 11.989], [4.796, 1.503, 5.724], [9.056, 4.36, 11.367], [2.027, 4.667, 6.794], [2.895, 6.719, 10.307], [10.478, 10.372, 10.364], [5.021, 2.205, 9.969], [0.05, 9.358, 9.094], [5.335, 3.802, 9.747], [2.232, 8.591, 11.844], [4.229, 1.039, 15.447], [3.589, 10.286, 13.221], [6.69, 4.342, 7.005], [7.545, 0.778, 5.38], [4.416, 7.71, 6.11], [2.776, 3.269, 6.384], [7.523, 0.838, 11.588], [5.593, 3.934, 8.147], [2.401, 5.958, 5.826], [9.656, 5.201, 7.656], [9.346, 6.672, 7.045], [7.195, 2.412, 11.722], [8.824, 0.057, 6.109], [3.97, 4.48, 12.269], [1.581, 7.42, 10.926], [0.535, 6.295, 11.515], [1.202, 10.078, 6.202], [2.55, 5.073, 8.282], [4.798, 6.534, 8.426], [7.966, 4.783, 17.968], [4.207, 4.561, 10.632], [6.364, 1.635, 6.137], [6.722, 4.438, 10.281], [6.475, 1.238, 7.72], [7.904, 3.45, 10.701], [3.366, 1.736, 6.491], [7.773, 1.135, 8.703], [0.888, 9.844, 7.792], [3.628, 9.427, 11.832], [8.456, 7.984, 7.37], [6.737, 3.186, 5.892], [4.862, 3.818, 15.264], [7.45, 0.261, 10.041], [1.851, 8.677, 5.608], [1.125, 3.58, 19.454], [4.588, 2.162, 23.194], [8.994, 0.808, 12.217], [8.184, 3.347, 19.456], [4.811, 7.634, 16.151], [2.837, 1.013, 23.618], [8.114, 10.068, 18.01], [9.846, 9.407, 19.995], [2.835, 10.079, 22.09], [6.34, 10.078, 22.089], [0.393, 4.648, 17.815], [4.588, 3.414, 21.612], [4.184, 1.303, 18.089], [6.34, 8.705, 23.559], [9.838, 8.704, 23.57], [8.099, 8.666, 21.607], [3.166, 3.03, 12.439], [2.835, 6.266, 23.619], [1.134, 10.376, 18.154], [4.588, 0.69, 21.803], [9.835, 4.824, 22.095], [8.087, 5.942, 21.799], [6.339, 1.013, 23.617], [2.996, 9.907, 19.84], [8.014, 8.706, 19.516], [4.587, 7.412, 23.191], [1.968, 5.865, 14.625], [1.079, 8.666, 21.607], [8.09, 3.416, 21.61], [8.048, 7.19, 18.144], [6.429, 7.294, 19.998], [1.701, 2.483, 17.501], [1.087, 0.693, 21.802], [2.834, 4.825, 22.097], [4.586, 5.94, 21.804], [1.213, 8.604, 19.368], [9.64, 2.092, 18.893], [6.339, 3.454, 23.565], [6.328, 9.913, 19.895], [8.09, 0.693, 21.799], [2.859, 7.466, 19.342], [6.286, 4.622, 19.887], [1.086, 3.415, 21.615], [2.833, 8.705, 23.559], [6.337, 6.264, 23.618], [8.09, 2.16, 23.192], [6.337, 4.826, 22.094], [6.269, 0.519, 18.024], [4.588, 8.665, 21.607], [9.766, 2.53, 16.06], [5.252, 6.616, 17.904], [3.655, 2.784, 16.301], [10.077, 10.044, 15.759], [0.08, 5.22, 15.483], [9.819, 4.48, 20.067], [8.089, 7.412, 23.19], [2.572, 2.064, 19.878], [9.833, 3.452, 23.568], [4.479, 3.114, 19.506], [9.587, 0.772, 17.253], [1.084, 7.413, 23.191], [2.8, 4.528, 19.982], [9.834, 6.26, 23.619], [9.838, 10.074, 22.092], [9.837, 1.009, 23.62], [1.085, 5.941, 21.803], [4.651, 8.25, 19.451], [7.576, 7.898, 13.218], [4.319, 3.898, 17.798], [9.616, 6.23, 17.101], [2.837, 3.455, 23.57], [1.086, 2.159, 23.197], [1.103, 7.62, 14.624], [5.224, 9.192, 17.689], [7.698, 7.199, 14.562], [9.012, 7.494, 15.369], [6.376, 6.421, 15.104], [8.143, 2.791, 15.831], [7.636, 3.899, 14.928], [3.361, 9.019, 15.709], [6.498, 0.028, 12.505], [3.431, 6.338, 15.778], [10.266, 8.707, 14.655], [6.219, 8.892, 13.001], [6.415, 2.115, 19.283], [4.888, 8.384, 11.986], [5.483, 4.674, 12.892], [0.628, 3.649, 16.33], [2.558, 0.772, 18.701], [6.705, 5.994, 18.714], [0.234, 7.483, 18.041], [6.145, 4.673, 14.535], [2.094, 3.752, 15.313], [2.96, 5.557, 12.938]]}, "structure_after_r2SCAN": {"cell_angstrom": [10.5, 10.5, 29.0], "elements": "O Si Si O O Si Si O O Si O O Si O O O O O Si O O O O O O O O O Si O O Si O O O Si Si O O O Si O O O Si O O Si O O Si Si Si O Si O O O O Si O O Si Si Si O Si Si O O O O Hf Hf O Hf Hf O O O Hf Hf O O O O O O O O O O Hf O O O Hf Hf Hf O O O O O O Hf O Hf O O O O O O O O O Hf Hf Hf O O O Hf O O O Hf O O Hf Hf Hf O O Hf O O Hf O O Hf O Hf O O Be O O Be O O O O Ge Ge O O O Ge Ge Ge O Ge O O", "tags": "1000101111101001001100001010101011101111000010000101110001101010001001101211121122121222121222211212211122211212112222212111111212112122221111221111111111111111111111", "positions_angstrom": [[0.78, 8.109, 9.764], [2.773, 7.508, 6.262], [5.548, 6.995, 7.066], [3.584, 1.217, 8.007], [2.332, 1.947, 10.077], [3.217, 6.475, 8.772], [10.4, 4.94, 10.772], [5.558, 8.981, 14.448], [3.775, 10.327, 10.38], [4.189, 9.996, 14.591], [8.299, 2.538, 9.405], [2.497, 7.604, 7.861], [1.836, 2.471, 11.511], [8.548, 8.969, 6.104], [0.393, 4.509, 6.84], [10.269, 9.274, 12.766], [6.854, 7.806, 7.578], [10.115, 5.268, 9.203], [3.706, 1.264, 9.604], [7.398, 1.53, 16.326], [9.142, 8.653, 8.674], [6.147, 5.694, 6.304], [2.276, 0.732, 5.874], [8.913, 0.657, 7.641], [0.906, 3.737, 11.147], [10.33, 0.14, 5.496], [1.087, 1.229, 12.276], [8.212, 4.478, 7.548], [10.404, 0.151, 11.909], [4.796, 1.503, 5.724], [8.992, 4.387, 11.358], [2.027, 4.667, 6.794], [2.875, 6.744, 10.297], [10.455, 10.443, 10.285], [4.996, 2.186, 9.98], [0.05, 9.358, 9.094], [5.3, 3.776, 9.719], [2.228, 8.603, 11.858], [4.593, 0.808, 15.454], [3.723, 10.369, 13.077], [6.69, 4.342, 7.005], [7.545, 0.778, 5.38], [4.416, 7.71, 6.11], [2.776, 3.269, 6.384], [7.54, 0.841, 11.574], [5.593, 3.934, 8.147], [2.401, 5.958, 5.826], [9.656, 5.201, 7.656], [9.346, 6.672, 7.045], [7.14, 2.397, 11.724], [8.824, 0.057, 6.109], [3.87, 4.451, 12.115], [1.568, 7.42, 10.947], [0.514, 6.278, 11.52], [1.202, 10.078, 6.202], [2.55, 5.073, 8.282], [4.798, 6.534, 8.426], [7.688, 4.657, 17.592], [4.1, 4.533, 10.49], [6.364, 1.635, 6.137], [6.66, 4.424, 10.298], [6.475, 1.238, 7.72], [7.851, 3.45, 10.712], [3.366, 1.736, 6.491], [7.773, 1.135, 8.703], [0.888, 9.844, 7.792], [3.619, 9.436, 11.734], [8.456, 7.984, 7.37], [6.737, 3.186, 5.892], [4.822, 3.578, 15.025], [7.459, 0.252, 10.035], [1.851, 8.677, 5.608], [0.827, 3.445, 19.087], [4.268, 2.042, 22.791], [9.024, 0.912, 12.177], [7.885, 3.206, 19.056], [4.632, 7.452, 15.837], [2.517, 0.894, 23.215], [7.767, 9.968, 17.581], [9.52, 9.321, 19.572], [2.515, 9.96, 21.688], [6.02, 9.958, 21.686], [0.133, 4.45, 17.422], [4.268, 3.295, 21.209], [3.86, 1.196, 17.786], [6.02, 8.586, 23.156], [9.518, 8.584, 23.167], [7.779, 8.547, 21.205], [3.124, 2.991, 12.367], [2.516, 6.146, 23.216], [0.808, 10.253, 17.771], [4.268, 0.571, 21.4], [9.515, 4.705, 21.692], [7.767, 5.823, 21.396], [6.019, 0.893, 23.214], [2.661, 9.814, 19.451], [7.674, 8.636, 19.109], [4.267, 7.293, 22.788], [1.759, 5.756, 14.354], [0.76, 8.547, 21.205], [7.77, 3.297, 21.208], [7.794, 7.062, 17.804], [6.138, 7.178, 19.643], [1.483, 2.284, 17.142], [0.767, 0.574, 21.399], [2.514, 4.706, 21.694], [4.266, 5.82, 21.402], [0.912, 8.487, 18.982], [9.378, 1.966, 18.538], [6.019, 3.335, 23.162], [5.989, 9.808, 19.502], [7.77, 0.574, 21.396], [2.573, 7.379, 18.932], [5.999, 4.492, 19.509], [0.766, 3.296, 21.212], [2.513, 8.586, 23.156], [6.018, 6.145, 23.215], [7.77, 2.041, 22.79], [6.018, 4.707, 21.691], [5.939, 0.44, 17.445], [4.269, 8.545, 21.205], [9.608, 2.342, 15.656], [4.985, 6.446, 17.569], [3.495, 2.618, 15.995], [9.808, 9.895, 15.445], [-0.111, 5.058, 15.113], [9.507, 4.375, 19.66], [7.769, 7.293, 22.787], [2.254, 1.94, 19.558], [9.513, 3.333, 23.166], [4.175, 2.963, 19.141], [9.308, 0.63, 16.918], [0.764, 7.294, 22.789], [2.49, 4.411, 19.591], [9.514, 6.141, 23.217], [9.518, 9.955, 21.69], [9.517, 0.89, 23.217], [0.765, 5.822, 21.401], [4.367, 8.149, 19.086], [7.507, 7.674, 12.915], [3.953, 3.792, 17.446], [9.356, 6.044, 16.769], [2.517, 3.336, 23.167], [0.767, 2.04, 22.794], [0.949, 7.528, 14.403], [5.003, 9.017, 17.317], [7.554, 7.016, 14.283], [8.846, 7.325, 15.083], [6.24, 6.279, 14.869], [8.024, 2.648, 15.424], [7.589, 3.849, 14.61], [3.271, 8.935, 15.342], [6.598, -0.056, 12.496], [3.212, 6.19, 15.513], [10.078, 8.556, 14.391], [6.233, 8.776, 12.773], [6.118, 2.007, 18.77], [4.865, 8.376, 11.781], [5.372, 4.646, 12.711], [0.432, 3.482, 15.935], [2.201, 0.695, 18.326], [6.452, 5.879, 18.373], [-0.03, 7.301, 17.689], [6.047, 4.538, 14.32], [1.947, 3.591, 14.988], [2.861, 5.538, 12.73]]}, "run_times": ["melt and quench of 2 cells with the learned potential PET-MAD, 64 runs (166 atoms): 2,776 to 7,722 s each on 4 vCPUs (AMD EPYC, Intel Xeon).", "r²SCAN relaxation, 128 runs (166 atoms): 108 to 814 s each on 16 vCPUs (AMD EPYC, Intel Xeon).", "HSE06 single point, 4 runs (166 atoms): 473 to 689 s each on 16 vCPUs (AMD EPYC)."]}